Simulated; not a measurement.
{"formula": "TbNiGe3", "space_group": "Cmmm", "property": "Seebeck coefficient against doping and temperature", "of": {"carriers": "electrons"}, "method": {"name": "Boltzmann equation at a constant relaxation time, on r²SCAN's bands with spin–orbit coupling", "program": "VASP 6.6.1 and BoltzTraP2 26.3.1", "known_error": "In our tests on six undoped semimetals at 300 K, it had the wrong sign in four, and missed the measured coefficients by 9 to 177 μV/K. In later tests with our DFT code on ScAs and WSi₂, whose bands overlap by over 1 eV, it had the right signs, and missed their small coefficients by up to 7 μV/K. Our only test on a doped crystal whose bands overlap by over 0.1 eV in r²SCAN was Cu₃SbSe₄, which is really a semiconductor, and there it missed measured coefficients by up to 340 μV/K."}, "notes": ["The bands are VASP's, with its own PAW files, since our DFT code can't give spin–orbit coupling with the PAW files that we made to hold 4f in the core. So their gap without the coupling can differ from the ground state's.", "Each mass is that of one parabolic band with as many electrons and the same conductivity or Seebeck coefficient. Those are of the electrons alone, and count the undoped crystal's own among them.", "The values without an axis are for grains of all orientations side by side.", "While one sign of carrier conducts, the coefficient depends on how the relaxation time changes with energy, and not on its length. The second set of values has scattering in proportion to the density of states, which in doped crystals missed measurements by more, nearly always falling short, and sometimes had the wrong sign. Among undoped semimetals it had the measured sign in CoSi, NbP, NbAs, TaAs and ScAs, but on r²SCAN's bands not in Fe₂VAl.", "Doping only moves the Fermi level in the static crystal's bands, which is crude at 10²¹ per cm³. Phonon drag and polarons are left out, and whether the crystal can be so doped or so heated isn't calculated.", "The remaining notes are on the crystal's structure and ground state.", "Tb is calculated as trivalent, with its 4f electrons held in the core, so their moment and levels are left out. Its PAW file is pslibrary's, regenerated with an added f projector that was set by agreement with VASP."], "caution": "Some of these results are doubtful; see the notes after them.", "structure": {"cell": {"a": 4.074, "b": 21.484, "c": 4.08}, "sites": [["Tb", "4i", 0, 0.1684, 0], ["Ni", "4j", 0, 0.39, 0.5], ["Ge", "4i", 0, 0.4428, 0], ["Ge", "4j", 0, 0.0574, 0.5], ["Ge", "4j", 0, 0.2836, 0.5]], "relaxed_in": "r²SCAN", "starting_structure": "a calculated one from the Materials Project"}, "values": {"seebeck_coefficient_microvolt_per_K": null}, "ground_state": {"method": "r²SCAN", "program": "our DFT code", "energy_above_hull_meV_per_atom": 0, "magnetic_order_without_4f_moments": "none"}, "notes_on_the_results": {"notes": ["The interpolation misses further points by about 14 meV and puts a band edge 49 meV beyond every calculated level, which is more than our check allows. So the figures are only a guide, and aren't counted as this crystal's values.", "The undoped crystal's own electrons and holes change the coefficient by 10 μV/K or more up to 10²¹ per cm³ at 300 K, up to 10²¹ at 600 K and up to 10²¹ at 900 K, and the second set's often at heavier doping and lower temperature too. Those values, of which some even have their sign reversed, hang on the overlap, and on giving electrons and holes the same relaxation time.", "The bands have an overlap of 2.17 eV, against an overlap of 2.18 eV without spin–orbit coupling. A narrow gap or an overlap can change much with the method, and these results with it. The 4f electrons of Tb are held in the core. That leaves out their moments, which would scatter the carriers, and their levels, which may lie in the gap and trap them.", "Within 0.3 eV of their bottom, the conduction bands have minima at the zone-boundary point k = (0.5, 0.5, 0.5) (one valley). Here k is in the reciprocal axes of the conventional cell. Valleys with a barrier of under 15 meV between them count as one.", "BoltzTraP2 interpolated the bands from 819 k-points that symmetry leaves distinct, and misses further points in and around the overlap by about 14 meV.", "If the real crystal has a gap, even HSE06 may leave it too narrow or closed, since the structure was relaxed without one, which can move the bonds that set it.", "The undoped values hang on the overlap, and the coefficient above all on the assumption that electrons and holes have the same relaxation time. At 300, 600 and 900 K the two sets disagree even in its sign, so the bands alone don't settle it.", "No doping that was calculated gives the coefficient the carriers' own sign, so they have no power factor."]}, "run_times": {"this_property": ["VASP, r²SCAN single point (10 atoms, 30 k-points, light settings): 2.2 min on 4 vCPUs (AMD EPYC).", "VASP, r²SCAN single point (10 atoms, 240 k-points): 4.6 min on 16 vCPUs (AMD EPYC).", "VASP, r²SCAN single point with band energies (10 atoms, 240 k-points, bands at 125 k-points): 9.3 min on 16 vCPUs (AMD EPYC).", "VASP, r²SCAN+SOC single point with band energies, 5 runs (10 atoms, 280 k-points): from 26 min (bands at 50 k-points) to 84 min (bands at 261 k-points) on 32 vCPUs (AMD EPYC), summing to 4.4 h.", "BoltzTraP2, band interpolation and Boltzmann transport (10 atoms, 32 bands, 819 irreducible k-points): 54 s on 4 vCPUs (Intel Xeon).", "BoltzTraP2, band interpolation and search for valleys (10 atoms, 32 bands, 819 irreducible k-points): 32 s on 4 vCPUs (Intel Xeon).", "Together these used 145 vCPU-hours."]}}